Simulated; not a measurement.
{"property": "binding energies and charge levels of a defect pair", "host": "SiGe, ordered as zinc blende (the real alloy is random)", "formula": "SiGe", "space_group": "F-43m", "defect": "B on a site of Ge next to C on a site of Si", "symbol": "B_Ge–C_Si", "method": "The defects' values and the gaps are calculated by DFT, and not measured. The main ones are the hybrid HSE06's, with r²SCAN's beside them where those were obtained. The program is the DFT code, a plane-wave PAW code, at 420 eV, with one mean-value k-point in each supercell. In every functional the cell is held at r²SCAN's lattice, and the host's sites and the distances between them are r²SCAN's. At each charge r²SCAN relaxed many starts in the small cell (sites, bonds made or broken, spins and random moves), and the best of those in the main cell. HSE06 then relaxed the best few at the charges that might be stable, with further starts where a carrier might settle on one atom. In the main cell the lowest states' energies add r²SCAN's change from that k-point to a 2×2×2 mesh. Charged cells have Kumagai and Oba's correction (Phys. Rev. B 89, 195205), by our own code, with the static permittivity. Band edges are the perfect crystal's in the same functional, a hybrid's from a coarse mesh plus r²SCAN's change to a fine one, and they aren't shifted to the measured gap. As a check of the size, r²SCAN's lowest structures were relaxed again in the large cell. There is no spin–orbit coupling, dispersion term or vibrational energy. Each run's spin is collinear and fixed. Open shells with no net spin were tried only on dangling bonds in a covalent crystal, or where some moments had turned over by themselves. Holes on separate anions were mostly tried only with parallel spins, so their net spin is undecided.", "known_error": "Against 60 measured levels of pairs, most of them in Si and none a deep one in an oxide, this method's HSE06 missed by 0.09 eV on average and by at most 0.42, so close levels or spins may be in the wrong order, and 14 of the 60 came out metastable or at or beyond a band's edge. Against 18 measured binding energies HSE06 missed by 0.21 eV on average and by at most 0.74, nearly always binding too strongly. Other functionals' values weren't checked against measurements. Levels in wide-gap oxides and nitrides are probably less sure, since they move with the share of exact exchange. The large cell moved about 95% of r²SCAN's levels and bindings by 0.09 eV or less, though it tends to move a layered host's further. Searching 61 defects again, with three times the random moves, found a lower state in HSE06 for 5 of them, by 0.2 to 0.5 eV, and at 7 of 183 stable charges.", "definitions": "The two parts are nearest neighbours of their kinds of site, and an interstitial lies beside its partner or on an atom beside it. A binding energy is the separate parts' energy less the pair's, so it's positive where they attract. At a fixed charge the parts share it in the cheapest way that their counted states allow, which may leave a hole (h⁺) or an electron (e⁻) to the crystal. At a given Fermi level each has its own stable charge, and electrons come and go at that level. A neutral defect is the lowest of its neutral state and its charged ones with their carriers given to the crystal, at the band's edge or self-trapped. Each charge has the lowest sites, shape and spin that were found for it, so a level may join states on unlike sites. Levels are thermodynamic. Stable charges, structures and unlabelled values are HSE06's. A level at or just beyond an edge is of a localised state, and may lie inside the real gap, above all where HSE06's is too narrow. Another functional's values are for the same charges, from its own valence band, and may lie outside its own gap. They're left out where no such state was obtained in it, or its lowest isn't counted. A state isn't counted if a carrier has over 30% of its weight spread on the far half of the atoms, so shallow, hydrogen-like levels are missing, and such a donor or acceptor shows as charged across the gap. Nor is one in which the host breaks down at an extreme charge, by joining its anions with more holes than the parts bring or by further atoms leaving their sites, though most that have a milder charge's shape do count, as do most pairs with v_O at +2. Such states weren't searched in full. A state's energy is its cell's less the perfect cell's, with its electrons exchanged at the valence band's top and no reservoir for its atoms. Its nearest atoms are in Å from its middle. An atom's moment is the spin in its share of the cell, which can be a neighbour's dangling bond's. A small v is a vacancy.", "notes_with_values_in_HSE06_unless_they_name_another_method": ["Some of these results are doubtful; see the notes after them."], "band_gap_eV": {"HSE06": 1.1, "r2SCAN": 0.77}, "binding_energies": {"at_fixed_charge": [{"reaction": "B_Ge(-1) + C_Si(0) → B_Ge–C_Si(-1)", "binding_eV": {"HSE06": -0.62, "r2SCAN": -0.6, "r2SCAN_in_the_large_cell": -0.58}}], "by_fermi_level_in_HSE06": [{"fermi_level": "the valence band's top", "reaction": "B_Ge(-1) + C_Si(0) → B_Ge–C_Si(-1)", "binding_eV": {"HSE06": -0.62}}, {"fermi_level": "mid-gap", "reaction": "B_Ge(-1) + C_Si(0) → B_Ge–C_Si(-1)", "binding_eV": {"HSE06": -0.62}}, {"fermi_level": "the conduction band's bottom", "reaction": "B_Ge(-1) + C_Si(0) → B_Ge–C_Si(-1)", "binding_eV": {"HSE06": -0.62}}], "between_neutral_defects_in_HSE06": {"binding_eV": {"HSE06": -0.62}, "with_their_carriers_in_the_crystal": ["B_Ge–C_Si(-1)", "B_Ge(-1)"]}, "further_apart_in_r2SCAN": {"charge": -1, "about": "Some pairings beyond nearest neighbours, on the nearest pair's kinds of site, each relaxed once at its spin, with no search. A negative energy means that it's bound more strongly.", "pairings": [{"sites_apart_Å": 4.6, "energy_above_the_nearest_pair_eV": {"r2SCAN": -0.63}}]}}, "stable_charges_in_HSE06": [-1], "charge_transition_levels": [], "parts_alone": {"B_Ge": {"stable_charges_in_HSE06": [-1], "charge_transition_levels": []}, "C_Si": {"stable_charges_in_HSE06": [0], "charge_transition_levels": []}}, "states": [{"method": "HSE06", "charge": 1, "stable_for_fermi_levels_eV": null, "net_spin_μB": 0, "structure": "One B lies 0.50 Å from a 4-fold site of Ge, with 3 Si at 2.04 Å. One C lies 0.47 Å from a 4-fold site of Si, with 3 Ge at 1.98 Å. Those two atoms are 3.37 Å apart.", "energy_eV": {"HSE06": 4529.904}, "of_which_Kumagai_Oba_correction_eV": -0.014}, {"method": "HSE06, with r²SCAN's change to the finer mesh in its energy", "charge": 0, "stable_for_fermi_levels_eV": null, "net_spin_μB": 1, "structure": "One B lies 0.55 Å from a 4-fold site of Ge, with 3 Si at 2.04 Å. One C lies 0.49 Å from a 4-fold site of Si, with 3 Ge at 2.00 Å. Those two atoms are 3.44 Å apart. Its largest moments, in μB, are 0.64 on C.", "energy_eV": {"HSE06": 4529.783}, "of_which_Kumagai_Oba_correction_eV": 0}, {"method": "HSE06, with r²SCAN's change to the finer mesh in its energy", "charge": -1, "stable_for_fermi_levels_eV": [0.0, 1.1], "net_spin_μB": 0, "structure": "One B lies 0.39 Å from a 4-fold site of Ge, with 1 C at 1.75 Å and 3 Si at 2.16 to 2.17 Å. One C lies on a 4-fold site of Si, with 1 B at 1.75 Å and 3 Ge at 2.12 Å. Those two atoms are 1.75 Å apart.", "energy_eV": {"HSE06": 4529.152}, "of_which_Kumagai_Oba_correction_eV": 0.153, "nearest_atoms": ["B -0.50 -0.51 -0.50", "C 0.50 0.51 0.50", "Ge 1.79 1.79 -0.58", "Ge -0.58 1.79 1.79", "Ge 1.79 -0.57 1.79", "Si 0.51 -1.85 -1.86", "Si -1.86 -1.85 0.51", "Si -1.86 0.51 -1.86"]}], "search": {"charges_tried": [-3, -2, -1, 0, 1, 2, 3], "r2SCAN_relaxations_in_the_small_cell": 275, "r2SCAN_relaxations_in_the_main_cell": 30, "HSE06_relaxations": 3}, "host_crystal": {"lattice": "relaxed in r²SCAN", "primitive_cell_Å": ["2.7725 -2.7725 0.0000", "-2.7725 0.0000 -2.7724", "2.7725 2.7725 0.0000"], "atoms_Å": ["Ge 2.7725 2.7725 0.0000", "Si 1.3863 -1.3863 -1.3862"], "static_permittivity_in_r2SCAN_xx_yy_zz": [13.0, 13.0, 13.0], "supercells": {"small": {"atoms": 64, "nearest_image_Å": 11.1}, "main": {"atoms": 216, "nearest_image_Å": 16.6, "matrix": [[3, 6, 3], [3, 0, 3], [3, 0, -3]], "k_point": [0.23, -0.23, -0.25]}, "large": {"atoms": 512, "nearest_image_Å": 22.2}}}, "notes_on_the_results": {"notes_with_values_in_HSE06_unless_they_name_another_method": ["B_Ge–C_Si(-1) is metastable: in r²SCAN the same atoms are 1.09 eV lower as another defect, which isn't counted and wasn't itself searched. There: One Ge lies 0.33 Å from a 4-fold site of Si, with 1 B at 2.22 Å, 1 C at 2.24 Å and 2 Ge at 2.51 Å. One C lies on a 4-fold site of Ge, with 3 Si at 1.99 to 2.01 Å and 1 Ge at 2.24 Å. One B lies on a 4-fold site of Ge, with 3 Si at 2.07 to 2.11 Å and 1 Ge at 2.22 Å.", "C_Si(0) is metastable: in r²SCAN the same atoms are 0.65 eV lower as another defect, which isn't counted and wasn't itself searched. There: One Ge lies 0.33 Å from a 4-fold site of Si, with 1 C at 2.15 Å and 3 Ge at 2.49 Å. One C lies on a 4-fold site of Ge, with 3 Si at 2.00 Å and 1 Ge at 2.15 Å. Those two atoms are 2.15 Å apart."]}, "run_times": ["search of many r²SCAN relaxations, four at a time, in the small cell, 10 runs (64 atoms): 367 to 1,120 s each on 16 vCPUs (AMD EPYC).", "r²SCAN relaxation, in the main cell, 32 runs: 5 to 14 s each on one H100.", "HSE06 band edges, in the primitive cell (2 atoms): 12 s on 32 vCPUs (AMD EPYC).", "r²SCAN band edges, in the primitive cell, 2 runs (2 atoms): 7 to 19 s each on 32 vCPUs (AMD EPYC).", "HSE06 relaxation, in the main cell, 4 runs: 10 to 25 s each on one H100.", "r²SCAN single point, in the main cell on 2×2×2 k-points, 10 runs: 7 to 13 s each on one H100.", "r²SCAN single point, in the main cell, 3 runs: 4 to 6 s each on one H100.", "r²SCAN relaxation, in the large cell, 2 runs: 13 s each on one H100."]}